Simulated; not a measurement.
{"film": "W", "face": "W(110)", "precursor": "WCl6", "co_reactants": ["NH3", "H2"], "about": "A calculated cycle of thermal atomic layer deposition (ALD), in growth on one face of the film itself, so it says nothing of nucleation on another material. Its values are calculated, and use a measurement only where they say so. The precursor and the process may never have been tried, and volatility wasn't calculated. * marks an adsorbed species, (g) a gas and (s) a solid. Formulas show which atoms are joined, and no multiple bonds.", "caveat": "In rev-vdW-DF2's tests of this slab with Cl, CO and an adatom, a finer k-mesh than the energies' moved an energy of adsorption by up to 0.04 eV (2.1%), a wider cell (where the site was the same) by 0.010 eV (0.5%), and more held layers by 0.02 eV (0.8%), where the percentages are of those energies' mean size.", "series": ["Thermal ALD on W(110) with NH3 and then H2, in which the metal's precursor changes", "Thermal ALD on W(110) from WCl6, in which the co-reactant changes", "Thermal ALD from WCl6 and NH3 and then H2, in which the film or its face changes"], "conditions": "WCl6 at 10 Pa for 2 s, then NH3 at 100 Pa for 10 s, then H2 at 100 Pa for 10 s, each followed by 5 s in vacuum.", "method": {"slab": "The slab was cut from the crystal at rev-vdW-DF2's lattice (a = 3.172 Å), and is 6.7 Å thick, with its lowest 50% of atoms held.", "dft": "Plane-wave PAW DFT in our DFT code. Each adsorbed fragment and each step was calculated alone on a slab about 11 to 14 Å wide. Learned potentials proposed poses and paths, and rev-vdW-DF2 gave the structures and the adsorbates' harmonic vibrations. r²SCAN+rVV10, optB88-vdW and RPBE are single points on those. optB88-vdW is close kin to rev-vdW-DF2, so their agreement shows little. RPBE has no dispersion, and can leave a molecule unbound on those structures, which acts as a false barrier to its landing, so its kinetics means little for bulky precursors.", "network": "The steps were listed by rule: the loss of each ligand, the scissions of small fragments, chosen transfers of H and of ligands, and the ways to volatile products. A step outside that list may be faster. A metal complex or silane that any of our cycles doses is taken only in the pose in which it lands, even where a step makes it on the face. Some have a form that is lower by 0.2 to about 2 eV, so such a step can be far too slow.", "rates": "Harmonic transition-state theory, on the adsorbates' own modes less a saddle's lowest, with those under 50 cm⁻¹ raised to that, and ideal gases with their full entropy. There's no tunnelling, and equivalent paths count once. Diffusion and a molecule's landing in its adsorbed state are assumed to have no barrier. An atom joins or leaves a solid, with no barrier, as a bare adatom. On a flat face a lone one usually lies well above the solid, so the last ligand may leave more easily at a real step or island. A metal atom can also do so with one of the face's O, as at a kink, and in a further run with one halogen. Either can give etching, which may or may not be real. Where DFT's layers of a compound film's own elements, or of Al or Zn, gather into islands, atoms also pass straight between those and the solids, which can speed etching as well as growth, though a step's values are a lone adatom's. Other atoms first have to leave theirs.", "simulation": "Our own mean-field rate equations, with 15 sites a nm² and nothing fitted to measurements, ran from the clean face for up to 100 cycles. Residues can go on building up for thousands, so even a growth that isn't marked as still changing may later fall, or stop. By-products never return, one with a metal, Si or B but no C or H leaves no faster than its vapour pressure in that functional allows (where it isn't also a reactant, and the calculated solids and 100 Pa of O2 can make it up; RPBE's is often many powers of ten above the others', and can give false etching), and the face keeps its structure. In a cycle, residues stay on top and block the face, and a solid that their chemical potentials favour is only noted. The precursor was also run by itself, on the steps that all its cycles on this face share, and once more with its metal's carbides, nitrides, oxides and phosphides free to grow and one atomic layer of the film within reach. Any carbon of its own can also become graphite, with no barrier, in a third such run, and in no other. In those three its own O, and its N except on a nitride, are crowded as its other fragments are. No other solid has a surface of its own, so the model can miss the growth of an oxide that ends a real window. The cycles ended sooner only where they repeated exactly, or were very slow to integrate. Any others are marked as still changing if their deposit varied by over 5% plus 0.005 atoms a nm² in the last 30, unless they swing. A swing's mean can depend on the time steps. Bare foreign adatoms that are under 1e-20 a site name no solid, unless the face also holds islands of them, or bare carbon chains.", "crowding": "A fragment's binding weakens as in DFT's layers of it, or of one with the same two or more atoms other than H, and steeply beyond the densest, which a small cell can make too sharp for a large ligand. Any other, and NH3, is raised by the layer's spreading pressure times its van der Waals footprint, and if it's volatile by at most its binding. Any attraction in DFT's layers is left out, unless single atoms gather into islands. A gas with a calculated vapour pressure counts as volatile above 1e-4 Pa, a sharp switch that can itself start or stop the growth. Only this cycle's own layers lend their curves, so another cycle on this face may crowd the same fragment differently. A molecule that may lie on top of the layer takes almost no room, so one that evaporates slowly can pile up past a layer. A metal complex's saddle is raised as its reactants are, and any other by the mean of its two sides. There are no hydrogen bonds between unlike species, so NH3 and H2O are hindered too much. In 5678 of our rev-vdW-DF2 calculations of a fragment or a saddle in a layer of another, made after this rule was chosen, the mean rise was 0.52 eV, and 0.80 eV by this rule, whose mean error was 0.50 eV (77% of the rises' mean size). 40% of those layers were of O, CO, Cl or F, and 75% on pure metals. A full layer can jam, since a step's products need their whole size in it, which can give a false lack of growth. Growth can be very sensitive to those sizes: making one residue 7% smaller cut one cycle's a hundredfold, and giving fragments that differ only in H their own sizes, in place of one, moved some onsets by over 200 K, in several functionals alike. The model also assumes that H crowds only H, that bare metal atoms crowd only each other, that a co-reactant's own O, N, halogen, Si, B, Al or Zn species crowd only each other (but for O beside a halide or oxide precursor), and that all the rest crowd each other. In DFT's layers those groups do crowd each other. The assumption stands in for a real layer's defects and for reactions on top of it, so the groups' amounts can add up to more than a real face holds. One further run has a single group."}, "checks_against_measurements": ["This model missed our pass mark against published processes (70% of each outcome right, and temperatures within 50 K, better than guessing their median and 75% in order). So did an earlier version, whose cases guided its changes. It ran at its own doses, on flat faces, and is fitted to no case, but wasn't built blind to any. Growth counted, self-limited or not, at any temperature that the paper tried, unless one foreign solid stayed favoured. The figures are rev-vdW-DF2's. Its new cases are too few for a pass. Of 6 processes that grew the metal, it grew it in 3, but all of those are just old cases with one more dose. In 6 that grew an oxide or a nitride, it grew no metal, but nothing else either. For 7 precursors, its temperatures of decomposition were a mean 219 K from the published ones (42% of the absolute temperature; +162 K with its sign), or 120 K (23%; +40 K) if their carbon can become graphite, against 85 K for guessing their median. Many of the published ones are only upper bounds, and one is disputed. On the old cases, which are no test of the changes, it grew the metal in 19 of the 24 that did (RPBE in 4, and rev-vdW-DF2 in 2 if every adsorbate crowds every other), and wrongly in 3 of the 11 that didn't. It was off by 78 K (16%; +58 K) in 18 lowest reported temperatures of growth, against 47 K for guessing, and by 267 K (50%; +255 K) in 8 of decomposition, or 126 K (24%; +37 K) with graphite, against 86 K. Temperatures outside 50 to 650 °C count as those ends, and without graphite 9 of the 15 precursors didn't decompose below 650 °C. Most of the processes that grew the metal burn the ligands of Ru, Rh or Ir, and none confirms the model's growth from a chloride, or of a silicide or an aluminide.", "The model also missed our pass mark on published processes for Co, Cu, Ni, Pt, W and four nitrides, with no silicide or aluminide among them. They were listed beforehand, but the model was then changed after runs on closely related cycles, and a few weren't calculated. In rev-vdW-DF2 it grew the metal in 13 of 15 that did (7 if every adsorbate crowds every other, and 4 in RPBE), though two of those were only a Cu precursor's own decomposition. The count stayed at 13 until more of nitrogen's steps were added, which made it 14, but that came after these results had been seen, so the gain is no test. It grew the metal in just 2 of 12 more that had been set aside as poorer tests. It grew a conducting nitride in 2 of 10 that did, and only from 450 °C. Of 28 that gave an oxide, another nitride or nothing, it wrongly grew the conductor in 11 (4 with that crowding), and nothing in 14. With O₂ or O₃ as the only co-reactant, all 12 processes of Co, Cu, Ni and W really gave oxides, but it gave the metal in 7. It was off by a mean 122 K (23% of the absolute temperature; +89 K with its sign) in 11 lowest reported temperatures of growth, most of all on the nitrides, against 79 K for guessing their median. In 11 temperatures of decomposition, many only bounds and none on Cu or Ni, it was off by 264 K (51%; +264 K), or 135 K (26%; +84 K) with graphite, against 66 K. Those figures count as 650 °C the 2 that didn't grow below that, and the 7 that didn't decompose (1 with graphite).", "Against the tabulated enthalpies of 26 whole reactions of 12 precursors (halides, carbonyls and RuO₄), for each molecule of precursor, the mean absolute error was 1.57 eV (47% of the mean size) in rev-vdW-DF2, 1.59 (47%) in r²SCAN+rVV10, 1.94 (57%) in optB88-vdW and 1.76 (52%) in RPBE. Every one was too far uphill in every method, so the methods' spread doesn't show this error. VASP repeated three of them in all but RPBE, and was a further 0.05 to 0.36 eV uphill (2% to 13% of the error). In rev-vdW-DF2, 93 differences between them of over 0.3 eV (5.1 on average) were 15% off, and 95% had the right sign. So rev-vdW-DF2 missed our pass mark (0.5 eV and 15%). For 3 that burn two precursors' ligands, the mean absolute error was 5.53 eV (8.9% of the mean size) in rev-vdW-DF2, 4.46 (7.1%) in r²SCAN+rVV10, 5.67 (9.1%) in optB88-vdW and 4.88 (7.8%) in RPBE. So rev-vdW-DF2 missed our pass mark (the same).", "Against 15 barriers of small molecules on Ru, Rh, Ir and NiAl, derived from measurements (three are those of functionals that match molecular beams, one of them RPBE), the mean absolute error was 0.41 eV (46% of the mean size) in rev-vdW-DF2, 0.50 (55%) in r²SCAN+rVV10, 0.35 (39%) in optB88-vdW and 0.16 (18%) in RPBE. On average rev-vdW-DF2 put the 7 from the gas 0.56 eV (77%) too low, the 5 splittings on the surface 0.29 eV (31%) too low and the 3 recombinations 0.28 eV (22%) too high. In rev-vdW-DF2, 29 differences between them of over 0.2 eV (0.87 on average) were 58% off, and 86% had the right sign. So rev-vdW-DF2 missed our pass mark (0.2 eV and 25%, with differences under 50% off and 85% right in sign). RPBE met it. Trends between faces are barely tested. No measured case had a halogen, a precursor or a large ligand, or was on Mo or a silicide.", "Against 9 binding energies of H, O and small molecules on Ru, Rh and Ir, derived from measurements, the mean absolute error was 0.33 eV (29% of the mean size) in rev-vdW-DF2, 0.49 (43%) in r²SCAN+rVV10, 0.33 (29%) in optB88-vdW and 0.29 (25%) in RPBE. In rev-vdW-DF2, all of them were too strong. RPBE's error is mostly that of NH₃ and two alkanes, which it binds too weakly or not at all. In rev-vdW-DF2, 7 differences between them of over 0.2 eV (0.61 on average) were 25% off, and 100% had the right sign. So rev-vdW-DF2 missed our pass mark (0.2 eV and 25%, with differences under 50% off and 85% right in sign). Trends between faces are barely tested. No measured case had a halogen, a precursor or a large ligand, or was on Mo or a compound."], "this_network": {"fragments": 22, "steps": {"with a saddle": 26, "with an estimated top": 4, "dropped, since a fragment of theirs falls apart by itself": 1, "left out for want of a value": 1}, "layers": 6, "left_out": ["H2* + Cl* → HCl* + H*"]}, "how_steps_are_given": "Each functional's list is the reaction energy and the barrier (electronic, in eV), and log10 of the rate constant per second at 200, 300 and 400 °C. All are for the bare face, and count from reactants that lie apart, so crowding changes them. A rate is the constant times each reactant's coverage, and a landing's is for one site at its dose's pressure. The bonds and the prefactor are rev-vdW-DF2's, and the prefactor goes with the electronic barrier at 300 °C. The lists of fastest steps rank only scissions, chosen transfers and desorption, and not additions or most other reverse steps, which may be faster.", "cycle": {"simulation": "rev-vdW-DF2's at 400 °C", "outcome": "self-limited growth", "its last cycle's balance for each W atom, to two figures, without traces but with side reactions, which an endless supply of gas can make huge": "24 WCl6(g) + 59 NH3(g) → W(s) + 22 WCl5(g) + 0.27 WCl4(g) + 11 Cl2(g) + 84 H2(g) + 29 N2(g) + 7.8 HCl(g)", "doubt": "For its gases to leave at 400 °C, the model's crowding has to weaken their binding: WCl5's by at least 3.1 eV, Cl2's by at least 3.4 eV and WCl4's by at least 2.8 eV. On a real face they may stay, or react in another way.", "route": "One closed route along that cycle's net flows, for one unit of W. Others run beside it, so its net reaction needn't be the balance. On balance this route takes up no NH3.", "net": {"reaction": "WCl6(g) + 3 H2(g) → W(s) + 6 HCl(g)", "electronic energy, and free energy at 200, 300 and 400 °C with each gas at 1 bar, in eV": {"rev-vdW-DF2": [1.27, -0.3, -0.63, -0.95], "r²SCAN+rVV10": [1.15, -0.43, -0.75, -1.07], "optB88-vdW": [1.68, 0.11, -0.22, -0.54], "RPBE": [0.75, -0.82, -1.15, -1.47]}, "agreement": "The functionals agree on the sign at 300 °C, where they differ by up to 0.93 eV, or 135% of its mean size.", "by_other_methods": {"about": "Enthalpy at 298 K, partly from measurement. The gases and the solid's free atoms are in each method, in Gaussians, with rev-vdW-DF2's vibrations. The atoms condense by their elements' measured enthalpies of sublimation (CRC Handbook, 2000), and a compound forms from its elements in rev-vdW-DF2. It has no spin–orbit coupling, whose lowering of a heavy atom would put deposition further downhill. No rate or simulation uses it. Against the tabulated enthalpies of 12 reductions of gaseous halides and oxides by H₂, the mean absolute error was 0.46 eV (20% of the mean size) in ωB97M-V, 0.55 (23%) in ωB97M(2) and 0.35 (15%) in CCSD(T). So ωB97M-V missed our pass mark (0.5 eV and 15%). On the 26 reactions by which the slabs' methods were checked, the mean absolute error was 0.72 eV (21% of the mean size) in ωB97M-V, 0.85 (25%) in ωB97M(2) and 0.32 (9.4%) in CCSD(T). On the 3 that burn ligands, the mean absolute error was 1.68 eV (2.7% of the mean size) in ωB97M-V, 1.68 (2.7%) in ωB97M(2) and 0.32 (2.1%) in CCSD(T) (on the 1 that gave a value). No scored case had Rh or Ir.", "enthalpy_at_25_°C_eV": {"CCSD(T)": -0.17, "ωB97M-V": -0.52, "ωB97M(2)": 0.25}}}, "doses": [{"dose": "WCl6", "sum": "WCl6(g) → W(s) + 6 Cl*", "steps": [{"step": "WCl6(g) → WCl6*", "rev-vdW-DF2": [-3.15, 0.0, 3.6, 3.6, 3.5], "r²SCAN+rVV10": [-3.8, 0.0, 3.6, 3.6, 3.5], "optB88-vdW": [-3.18, 0.0, 3.6, 3.6, 3.5], "RPBE": [-1.64, 0.0, 3.6, 3.6, 3.5]}, {"step": "WCl6* → WCl4* + 2 Cl*, with no saddle by assumption", "note": "Many starts of WCl6* fell apart as they relaxed on the learned potential PET-MAD, so the simulation lets it split and rejoin with no saddle, beside any path that has one. DFT didn't test that.", "reaction_energy_eV": {"rev-vdW-DF2": -4.83, "r²SCAN+rVV10": -5.08, "optB88-vdW": -4.57, "RPBE": -3.95}}, {"step": "WCl4* → WCl3* + Cl*", "note": "In DFT further bonds parted beyond its top.", "rev-vdW-DF2": [-0.52, 0.02, 12.6, 12.6, 12.6], "r²SCAN+rVV10": [-0.58, 0.0, 12.8, 12.8, 12.8], "optB88-vdW": [-0.53, 0.03, 12.5, 12.5, 12.6], "RPBE": [-0.84, 0.07, 12.1, 12.2, 12.3], "bonds_at_the_saddle": "W–Cl 2.79 Å", "log10_prefactor": 12.8}, {"step": "WCl3* → WCl2* + Cl*", "rev-vdW-DF2": [-0.89, 0.41, 8.5, 9.3, 9.8], "r²SCAN+rVV10": [-1.0, 0.43, 8.3, 9.1, 9.6], "optB88-vdW": [-0.84, 0.41, 8.5, 9.3, 9.8], "RPBE": [-0.68, 0.56, 6.9, 7.9, 8.6], "bonds_at_the_saddle": "W–Cl 2.46 Å", "log10_prefactor": 12.8}, {"step": "WCl2* → WCl* + Cl*", "rev-vdW-DF2": [0.08, 0.74, 5.3, 6.7, 7.7], "r²SCAN+rVV10": [-0.05, 0.8, 4.7, 6.2, 7.3], "optB88-vdW": [0.09, 0.75, 5.3, 6.7, 7.7], "RPBE": [-0.1, 0.79, 4.8, 6.3, 7.3], "bonds_at_the_saddle": "W–Cl 3.09 Å", "log10_prefactor": 13.2}, {"step": "WCl* → W* + Cl*", "rev-vdW-DF2": [-0.03, 0.47, 7.5, 8.4, 9.0], "r²SCAN+rVV10": [-0.03, 0.55, 6.6, 7.6, 8.3], "optB88-vdW": [0.03, 0.49, 7.3, 8.2, 8.8], "RPBE": [0.32, 0.77, 4.3, 5.7, 6.7], "bonds_at_the_saddle": "W–Cl 2.92 Å", "log10_prefactor": 12.5}, {"step": "W* → W(s)", "reaction_energy_eV": {"rev-vdW-DF2": -1.3, "r²SCAN+rVV10": -1.36, "optB88-vdW": -1.22, "RPBE": -1.2}}]}, {"dose": "H2", "sum": "3 H2(g) + 6 Cl* → 6 HCl(g)", "steps": [{"step": "H2(g) → H2*", "times": "3", "rev-vdW-DF2": [-0.43, 0.0, 5.8, 5.7, 5.7], "r²SCAN+rVV10": [-0.58, 0.0, 5.8, 5.7, 5.7], "optB88-vdW": [-0.37, 0.0, 5.8, 5.7, 5.7], "RPBE": [-0.25, 0.0, 5.8, 5.7, 5.7]}, {"step": "H2* → 2 H*", "times": "3", "rev-vdW-DF2": [-1.03, 0.04, 13.0, 13.1, 13.0], "r²SCAN+rVV10": [-1.21, 0.02, 13.0, 13.1, 13.1], "optB88-vdW": [-1.0, 0.06, 12.9, 12.9, 12.9], "RPBE": [-1.01, 0.05, 13.0, 13.0, 13.0], "bonds_at_the_saddle": "H–H 1.05 Å", "log10_prefactor": 13.4}, {"step": "Cl* + H* → HCl*", "times": "6", "rev-vdW-DF2": [2.37, 2.38, -10.8, -6.2, -2.9], "r²SCAN+rVV10": [2.64, 2.66, -13.6, -8.5, -4.9], "optB88-vdW": [2.32, 2.33, -10.2, -5.7, -2.5], "RPBE": [2.18, 2.19, -8.7, -4.5, -1.5], "bonds_at_the_saddle": "Cl–H 1.32 Å", "log10_prefactor": 14.8}, {"step": "HCl* → HCl(g)", "times": "6", "rev-vdW-DF2": [0.34, 0.34, 10.9, 11.4, 11.7], "r²SCAN+rVV10": [0.43, 0.43, 10.0, 10.6, 11.1], "optB88-vdW": [0.35, 0.35, 10.8, 11.3, 11.6], "RPBE": [-0.07, 0.0, 13.0, 13.1, 13.1], "log10_prefactor": 14.4}]}]}, "competing_reactions": {"fastest_steps_of_each_reactant_and_ligand": {"WCl6*": [{"step": "WCl6* → WCl4* + 2 Cl*, with no saddle by assumption", "values": "as above"}, {"step": "WCl6* → WCl5* + Cl*", "rev-vdW-DF2": [-3.97, 0.14, 11.3, 11.6, 11.7], "r²SCAN+rVV10": [-4.12, 0.13, 11.4, 11.7, 11.8], "optB88-vdW": [-3.73, 0.11, 11.7, 11.9, 12.0], "RPBE": [-3.22, 0.0, 13.0, 13.1, 13.0], "bonds_at_the_saddle": "W–Cl 3.34 Å", "log10_prefactor": 12.8}, {"step": "WCl6* + H* → WCl5* + HCl*", "note": "Its top isn't a converged saddle, but is held where a learned potential's was. In DFT further bonds parted beyond its top.", "rev-vdW-DF2": [-1.59, 7.3, 8.2, 8.9], "r²SCAN+rVV10": [-1.48, 0.39, 8.5, 9.2, 9.8], "optB88-vdW": [-1.42, 0.52, 7.1, 8.1, 8.8], "RPBE": [-1.04, 0.42, 8.2, 9.0, 9.6], "log10_prefactor": 12.7}, {"step": "WCl6* → WCl6(g)", "rev-vdW-DF2": [3.15, 3.15, -17.0, -11.4, -7.4], "r²SCAN+rVV10": [3.8, 3.8, -24.0, -17.1, -12.3], "optB88-vdW": [3.18, 3.18, -17.4, -11.7, -7.7], "RPBE": [1.64, 1.64, -1.0, 1.9, 3.8], "log10_prefactor": 16.3}], "NH3*": [{"step": "NH3* + N* → NH2* + NH*", "rev-vdW-DF2": [-0.66, 0.54, 7.7, 8.4, 8.9], "r²SCAN+rVV10": [-0.66, 0.58, 7.2, 8.0, 8.6], "optB88-vdW": [-0.64, 0.56, 7.4, 8.2, 8.7], "RPBE": [-0.48, 0.65, 6.5, 7.4, 8.1], "bonds_at_the_saddle": "N–H 1.23 Å, N–H 1.42 Å", "log10_prefactor": 13.1}, {"step": "NH3* → NH2* + H*", "rev-vdW-DF2": [-0.87, 0.86, 4.8, 6.1, 7.0], "r²SCAN+rVV10": [-1.01, 0.85, 4.9, 6.1, 7.0], "optB88-vdW": [-0.84, 0.92, 4.1, 5.5, 6.5], "RPBE": [-0.72, 1.0, 3.3, 4.8, 5.9], "bonds_at_the_saddle": "N–H 1.33 Å", "log10_prefactor": 13.6}, {"step": "NH3* → NH3(g)", "rev-vdW-DF2": [1.21, 1.21, 3.5, 5.5, 6.9], "r²SCAN+rVV10": [1.33, 1.33, 2.2, 4.4, 6.0], "optB88-vdW": [1.2, 1.2, 3.6, 5.6, 7.0], "RPBE": [0.76, 0.76, 8.3, 9.5, 10.3], "log10_prefactor": 16.2}], "H2*": [{"step": "H2* → 2 H*", "values": "as above"}, {"step": "H2* → H2(g)", "rev-vdW-DF2": [0.43, 0.43, 10.3, 11.0, 11.5], "r²SCAN+rVV10": [0.58, 0.58, 8.8, 9.7, 10.4], "optB88-vdW": [0.37, 0.37, 11.0, 11.5, 11.9], "RPBE": [0.25, 0.25, 12.2, 12.6, 12.8], "log10_prefactor": 14.8}]}, "the_precursor_alone": {"about": "One dose and purge of the precursor on the clean face at 400 °C, in rev-vdW-DF2's simulation.", "gases_given_off_less_taken_up_per_nm2": {"WCl6(g)": -16, "WCl5(g)": 14, "Cl2(g)": 6.8, "WCl4(g)": 0.17}, "left_on_each_nm2": {"Cl*": 10}, "doubt": "For its gases to leave at 400 °C, the model's crowding has to weaken their binding: WCl5's by at least 3.1 eV and Cl2's by at least 3.4 eV. On a real face they may stay, or react in another way.", "one_of_its_routes": "WCl6(g) → WCl5(g) + 1/2 Cl2(g)", "steps": [{"step": "WCl6(g) → WCl6*", "values": "as above"}, {"step": "WCl6* → WCl5* + Cl*", "values": "as above"}, {"step": "WCl5* → WCl5(g)", "rev-vdW-DF2": [5.7, 5.7, -41.7, -31.3, -24.0], "r²SCAN+rVV10": [6.14, 6.14, -46.4, -35.2, -27.3], "optB88-vdW": [5.54, 5.54, -40.0, -29.9, -22.8], "RPBE": [3.6, 3.6, -19.3, -12.8, -8.3], "log10_prefactor": 18.8}, {"step": "2 Cl* → Cl2(g)", "times": "1/2", "note": "No minimum was found for Cl2*, whose pieces stand for it.", "rev-vdW-DF2": [5.7, 5.7, -43.9, -33.5, -26.2], "r²SCAN+rVV10": [6.27, 6.27, -50.1, -38.6, -30.5], "optB88-vdW": [5.64, 5.64, -43.4, -33.0, -25.8], "RPBE": [4.76, 4.76, -34.0, -25.3, -19.2], "log10_prefactor": 16.6}]}, "by_thermodynamics": {"about": "Each reactant's most favourable overall reaction by itself or with the film, whatever its rate, among the calculated solids and this network's gases, by rev-vdW-DF2's free energy at 300 °C.", "WCl6": {"reaction": "W(s) + WCl6(g) → 2 WCl3(s)", "electronic energy, and free energy at 200, 300 and 400 °C with each gas at 1 bar, in eV": {"rev-vdW-DF2": [-1.17, -0.21, -0.03, 0.16], "r²SCAN+rVV10": [-1.44, -0.48, -0.29, -0.11], "optB88-vdW": [-1.47, -0.32, -0.14], "RPBE": [0.65, 1.61, 1.8, 1.98]}}, "NH3": {"reaction": "2 W(s) + NH3(g) → W2N(s) + 3/2 H2(g)", "electronic energy, and free energy at 200, 300 and 400 °C with each gas at 1 bar, in eV": {"rev-vdW-DF2": [0.04, -0.4, -0.43, -0.46], "r²SCAN+rVV10": [0.22, -0.22, -0.25, -0.29], "optB88-vdW": [-0.04, -0.48, -0.54], "RPBE": [0.71, 0.27, 0.24, 0.21]}}, "H2": "none"}, "decomposition_in_the_gas": {"method": "Single points in Gaussian bases in our DFT code, on PBE0-D3(BJ) structures, for the single steps that a search with the learned potential OrbMol-v2 found likeliest. Saddles have transition-state theory's rates, and bonds that break without one a ceiling, from rejoining at every collision. The rates are for 10 Pa of the vapour in 100 Pa of N2, and are forward ones alone, so less is lost where the products rejoin. Surfaces, chains and routes of several steps aren't counted, and can be far faster. Against 5 measured rates of silanes' and aluminium alkyls' eliminations at high pressure, the rates were off by a mean factor of 18.1 in ωB97M-V, 19.8 in PBE0-D3(BJ) and 86.0 in r²SCAN-D4. As free-energy barriers, in ωB97M-V, 8 differences between them of over 0.2 eV (0.68 on average) were 29% off, and 100% had the right sign. So ωB97M-V missed our pass mark (tenfold, with differences under 50% off and 85% right in sign). No transition metal's rate was checked, nor the slowing at low pressure. These rates aren't in the simulation.", "WCl6": {"fastest_at_400_°C": "WCl6 → WCl5 + Cl", "log10 of a ceiling on the calculated channels' forward rate per second at 200, 300 and 400 °C": {"ωB97M-V": [-2.4, 0.5, 2.3], "PBE0-D3(BJ)": [-5.5, -1.7, 0.7], "r²SCAN-D4": [-8.5, -4.0, -1.0], "ωB97M(2)": [-4.7, -1.1, 1.1], "CCSD(T)": [-3.7, -0.4, 1.6]}}, "NH3": {"fastest_at_400_°C": "NH3 → NH2 + H", "log10 of a ceiling on the calculated channels' forward rate per second at 200, 300 and 400 °C": {"ωB97M-V": [-38.2, -29.6, -23.6], "PBE0-D3(BJ)": [-36.8, -28.6, -22.7], "r²SCAN-D4": [-36.3, -28.1, -22.3], "ωB97M(2)": [-38.4, -29.8, -23.8], "CCSD(T)": [-37.9, -29.4, -23.5]}}, "H2": {"fastest_at_400_°C": "H2 → 2 H", "log10 of a ceiling on the calculated channels' forward rate per second at 200, 300 and 400 °C": {"ωB97M-V": [-39.8, -31.6, -25.8], "PBE0-D3(BJ)": [-38.0, -30.1, -24.5], "r²SCAN-D4": [-39.4, -31.3, -25.6], "ωB97M(2)": [-39.8, -31.6, -25.8], "CCSD(T)": [-40.2, -31.9, -26.1]}}}}, "simulated_growth": {"about": "Simulated every 25 °C. Growth is the metal's atoms a nm² in the last cycle, and counts from 0.15. It's unlimited, as in chemical vapour deposition, if it's over 30 or if a dose of the precursor by itself still deposits over a quarter as much after 200 to 1,900 s of it, on the shared steps, which lack any traps or routes that this cycle's add. That deposit may then still be changing, by tenfold or more. What one reactant deposits otherwise is named at about that share, and etching is a net loss of the metal. Such rates assume an endless supply of gas. Self-limited growth needn't be saturated, since the cycle may clear the residues that stop a reactant by itself. A window is where growth is self-limited, the metal's share of the deposit is within 9 at.% of the film's, the precursor doesn't go on depositing with its residues, and no foreign solid is named. One is named only if it's favoured at the end of every dose (in unlimited growth, of the precursor's), among the elements and the incomplete set of compounds, nearly all binary, that were calculated. The face also has to hold over one atom a nm² of each of its foreign elements, even if only in whole ligands, so a solid may be favoured within a window too. Of several, the one that gains most for each of its atoms is named, though another may be more stable. All four functionals put every checked deposition from a halide, a carbonyl or RuO4 too far uphill, by about half of its enthalpy's mean size, so a lack of growth, or etching, may be false even where they agree.", "doubt": "Its outcome depends on steps whose tops weren't found. WCl5 leaves as fast as its vapour pressure in the model allows at 50 °C in optB88-vdW. That rate is an upper bound, and the pressure can be several powers of ten off, so any etching, onset or end of growth there is unsure. Near or below the simulated amounts of NH* and N*, DFT's layers rebuild the face or react, so their saturation is unsure, and a real face may go on reacting.", "rev-vdW-DF2": {"outcomes": {"50 to 100 °C": "no growth of W, with solid WCl4 favoured", "125 to 175 °C": "no growth of W, with solid W2N favoured", "200 to 350 °C": "no growth of W", "375 to 650 °C": "self-limited growth"}, "°C": [100, 150, 200, 250, 300, 350, 400], "W in a cycle": [0, 0, 0, 0, 0, 0.094, 0.65], "W from the precursor alone": [0, 0, 0, 0, 0, 0, 0], "at_350_°C_where_the_cycles_give_no_growth": {"left_on_each_nm2": {"N*": 8.8, "Cl*": 8.4}, "most_limiting_step": "Cl* + H* → HCl*, in the dose and purge of H2. Its barrier on the bare face is 2.38 eV. Made ten times faster both ways, it raises the growth a few cycles later from 0.094 to 0.47, the most of 15 tried that pile up no residue. Over the last 20 of 200 more cycles the mean growth is 0.47 with that haste, and 0.094 without."}}, "r²SCAN+rVV10": {"outcomes": {"50 to 125 °C": "no growth of W, with solid WCl4 favoured", "150 °C": "no growth of W, with solid WCl3 favoured", "175 to 200 °C": "no growth of W, with solid W2N favoured", "225 to 400 °C": "no growth of W", "425 to 650 °C": "self-limited growth"}, "°C": [100, 150, 200, 250, 300, 350, 400], "W in a cycle": [0, 0, 0, 0, 0, 0, 0.12], "W from the precursor alone": [0, 0, 0, 0, 0, 0, 0], "at_400_°C_where_the_cycles_give_no_growth": {"left_on_each_nm2": {"N*": 8.8, "Cl*": 8.6}, "most_limiting_step": "Cl* + H* → HCl*, in the dose and purge of H2. Its barrier on the bare face is 2.66 eV. Made ten times faster both ways, it raises the growth a few cycles later from 0.12 to 0.43, the most of 17 tried that pile up no residue. Over the last 20 of 200 more cycles the mean growth is 0.43 with that haste, and 0.12 without."}}, "optB88-vdW": {"outcomes": {"50 to 125 °C": "no growth of W, with solid WCl4 favoured", "150 to 225 °C": "no growth of W, with solid W2N favoured", "250 to 350 °C": "no growth of W", "375 to 625 °C": "self-limited growth", "650 °C": "etching"}, "°C": [100, 150, 200, 250, 300, 350, 400], "W in a cycle": [0, 0, 0, 0, 0, 0.05, 0.61], "W from the precursor alone": [0, 0, 0, 0, 0, 0, 0], "at_350_°C_where_the_cycles_give_no_growth": {"left_on_each_nm2": {"N*": 8.7, "Cl*": 8.5}, "most_limiting_step": "Cl* + H* → HCl*, in the dose and purge of H2. Its barrier on the bare face is 2.33 eV. Made ten times faster both ways, it raises the growth a few cycles later from 0.05 to 0.4, the most of 18 tried that pile up no residue. Over the last 20 of 200 more cycles the mean growth is 0.4 with that haste, and 0.05 without."}}, "RPBE": {"outcomes": {"50 to 100 °C": "no growth of W, with solid WCl2 favoured", "125 to 275 °C": "no growth of W", "300 to 375 °C": "self-limited growth", "400 to 425 °C": "no growth of W", "450 to 650 °C": "etching"}, "°C": [100, 150, 200, 250, 300, 350, 400], "W in a cycle": [0, 0, 0, 0, 0.33, 0.11], "W from the precursor alone": [0, 0, 0, 0, 0, -0.012, -0.24], "at_275_°C_where_the_cycles_give_no_growth": {"left_on_each_nm2": {"N*": 8.2, "Cl*": 6.5}, "most_limiting_step": "WCl* → W* + Cl*, in the dose and purge of WCl6. Its barrier on the bare face is 0.77 eV. Made ten times faster both ways, it raises the growth a few cycles later from 0.076 to 0.26, the most of 12 tried that pile up no residue. Over the last 20 of 200 more cycles the mean growth is 0.26 with that haste, and 0.076 without. It makes a bare adatom, which real growth may not need."}}, "rev-vdW-DF2, if every adsorbate crowds every other": {"50 to 150 °C": "no growth of W, with solid WCl4 favoured", "175 to 200 °C": "no growth of W, with solid WCl3 favoured", "225 to 375 °C": "no growth of W", "400 to 575 °C": "self-limited growth", "600 to 625 °C": "no growth of W", "650 °C": "etching"}, "rev-vdW-DF2, if a metal atom can join or leave the film with one halogen, as at a kink": {"50 to 100 °C": "no growth of W, with solid WCl4 favoured", "125 to 175 °C": "no growth of W, with solid W2N favoured", "200 to 325 °C": "no growth of W", "350 to 600 °C": "self-limited growth", "625 to 650 °C": "etching"}}, "one_simulated_cycle": {"about": "Cycle 3 of rev-vdW-DF2's simulation at 400 °C, on each nm². Only the largest amounts are given.", "doses": [{"dose": "WCl6", "gases_given_off_less_taken_up": {"WCl6(g)": -15, "WCl5(g)": 14, "Cl2(g)": 6.8, "WCl4(g)": 0.17, "N2(g)": 0.056}, "left_after_its_purge": {"Cl*": 10, "N*": 7.7}}, {"dose": "NH3", "gases_given_off_less_taken_up": {"H2(g)": 56, "NH3(g)": -38, "N2(g)": 19, "HCl(g)": 0.83}, "left_after_its_purge": {"Cl*": 9.7, "N*": 8.2}}, {"dose": "H2", "gases_given_off_less_taken_up": {"HCl(g)": 4.2, "H2(g)": -2.1, "N2(g)": 0.2}, "left_after_its_purge": {"N*": 7.8, "Cl*": 5.5}}]}, "simulated_window_up_to_400_°C": {"rev-vdW-DF2": "375 to 400 °C", "r²SCAN+rVV10": "none", "optB88-vdW": "375 to 400 °C", "RPBE": "300 to 375 °C", "agreement": "The functionals disagree on whether there is one.", "rev-vdW-DF2, if every adsorbate crowds every other": "400 °C", "rev-vdW-DF2, if the steps whose tops weren't found have no barrier": "300 to 400 °C", "rev-vdW-DF2, if a metal atom can join or leave the film with one halogen, as at a kink": "350 to 400 °C", "caveat": "Within rev-vdW-DF2's window, a long dose of the precursor by itself favours solid WCl3. It might go on decomposing on that solid, which the model can't show, so a real window may end far lower.", "solids_within_a_cycle": "At 400 °C rev-vdW-DF2 favours solid WCl3 after WCl6, by 0.11 eV an atom. The model keeps such atoms on top, for another dose to remove, so a real film may be less pure, or that solid."}}